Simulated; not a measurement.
{"formula": "Cs2Pa3PuO12", "space_group": "R-3m", "property": "Bader charges", "method": {"name": "r²SCAN, with Bader's analysis of the density", "program": "our DFT code", "known_error": "In our tests on over 100 crystals, our DFT code's and VASP's mean charges of an element differed by 0.01 e in the median, and by about 0.3 e at most, in perchlorates, where our DFT code's match a calculation with all the electrons."}, "notes": ["Sites are numbered by element in the order of the structure's list, and are given only where an element's atoms differ by 0.05 e or more.", "A Bader charge is not an oxidation state: in a salt it's usually smaller, and in an alloy it also counts how the atoms share the space.", "Our own script averages the atoms' charges, and gives any maximum of the density on a bond between two like atoms of a non-metal or metalloid to those atoms.", "The values leave out spin–orbit coupling.", "The remaining notes are on the crystal's structure and ground state.", "Few compounds of Pa have been made, so a missing competing phase is likelier than usual.", "A partly filled 5f shell has several states in r²SCAN, and a calculation can end in one that is up to 0.1 eV per atom above the lowest, with another gap and another ranking of the magnetic orders.", "r²SCAN puts the filled 5f levels of plutonium too high and the empty ones too low, so the real gap may be much wider than r²SCAN's, as it was by 1.5 to 2 eV in our tests of three dioxides.", "With spin–orbit coupling a gap in r²SCAN is usually too narrow, so it needn't be nearer the real one than the gap without.", "r²SCAN can choose the wrong magnetic order, or give one to a crystal that really has none."], "caution": "The crystal's structure or ground state is in some doubt; see the notes after the results.", "structure": {"cell": {"a": 7.973, "c": 19.64}, "sites": [["Cs", "6c", 0, 0, 0.3796], ["Pa", "9d", 0.5, 0, 0.5], ["Pu", "3a", 0, 0, 0], ["O", "18h", 0.119, 0.881, 0.9423], ["O", "18h", 0.1274, 0.8726, 0.1913]], "relaxed_in": "r²SCAN", "starting_structure": "a calculated one from the Alexandria database"}, "values": {"mean_charges_e": {"Cs": 0.93, "Pa": 3.0, "Pu": 2.79, "O": -1.14}, "charges_of_unlike_sites_e": {"O1": -1.05, "O2": -1.22}, "mean_basin_volumes_Å3": {"Cs": 42.5, "Pa": 15.9, "Pu": 13.0, "O": 17.6}}, "ground_state": {"method": "r²SCAN", "program": "our DFT code", "energy_above_hull_meV_per_atom": 27, "magnetic_order": "antiferromagnetic"}, "notes_on_the_results": {"notes": ["The remaining notes are on the crystal's structure and ground state.", "The ground state's moments on plutonium are the spins alone, without the orbital moments that spin–orbit coupling brings. The real moments on plutonium, and their order, may be quite different, or they may vanish.", "The spins lie 8.0 Å or more apart and hardly couple, so they would be paramagnetic at all but the lowest temperatures.", "The ground state's band edges weren't searched for again with spin–orbit coupling, so its gap with that may be too wide."]}, "run_times": {"this_property": ["Our DFT code, r²SCAN single point with Bader charges (36 atoms, 64 k-points, spin-polarised): 1.9 min on 16 vCPUs (Intel Xeon)."]}}